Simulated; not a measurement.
{"formula": "Sr4MnTiO8", "space_group": "Cmmm", "property": "lattice thermal conductivity", "of": {"temperature_K": 300}, "method": {"name": "the phonons' Boltzmann equation with three-phonon, four-phonon and isotope scattering but none by spins, and wave-like tunnelling between branches, on forces from r²SCAN+U", "program": "The DFT code, phono3py 4.13 and FourPhonon 1.3, with our own scripts for the force constants", "known_error": "In our test of r²SCAN near 300 K on 44 crystals that are bonded in three dimensions, it lay typically 13% above single crystals' measured values and 50% above polycrystals', and one in ten was off by a factor of 2. None of those was a metal or a magnet, or held hydrogen."}, "notes": ["The crystal is taken as perfectly ordered, and any mixing of its elements on one kind of site, as in a solid solution, would usually lower the conductivity, and greatly if their masses differ widely.", "The conductivity is a mean over directions, for the perfect lattice as it is at 0 K, whether or not that survives to this temperature.", "The force constants were fitted to the forces in 50 randomly displaced supercells, with Born charges found by perturbation theory with PBEsol+U, on the crystal as relaxed in that, with a U of 3.9 eV on Mn.", "The strongest bonds set the cubic forces' share, which says little of a loosely held atom.", "The carriers' medians are weighted by the heat that each mode carries, and that of the free path needn't be the product of the other two. These medians follow whichever modes still carry the heat, so more scattering can raise them.", "Branches are counted from the lowest at each wavevector.", "The phonons' mesh has 486 wavevectors, and a listed mode's share of the heat is that of all its equivalent wavevectors together. The modes nearest Γ also stand for the longer waves that the mesh misses, so their shares, and those of the lowest frequencies, depend on the mesh.", "Tunnelling between branches is in the conductivity, and is left out of the shares of the heat and of the medians.", "An element's sites are numbered in the order in which the structure lists them.", "The heat capacity and the diffusivity too are the vibrations' alone.", "Wavevectors q are in the reciprocal axes of the conventional cell. After ≡ comes the shortest equivalent one.", "The remaining notes are on the crystal's structure and ground state.", "In our tests on oxides, the gap in r²SCAN with a U missed measured ones by 0.5 eV on average, and was about as often too wide as too narrow.", "r²SCAN+U can choose the wrong magnetic order, or give one to a crystal that really has none."], "values": {"conductivity_W_per_m_K": 7.5, "conductivity_by_axis_W_per_m_K": {"a": 8.1, "b": 6.3, "c": 8.1}, "isotopically_pure_conductivity_W_per_m_K": 7.6, "conductivity_in_100_nm_grains_W_per_m_K": 5.0, "conductivity_by_axis_within_one_100_nm_grain_W_per_m_K": {"a": 5.6, "b": 3.8, "c": 5.5}, "frequency_below_which_heat_is_carried_in_100_nm_grains_cm-1": {"50%": 101, "90%": 372}, "percent_of_heat_by_the_lowest_three_branches_in_100_nm_grains": 56, "lattice_thermal_diffusivity_mm2_per_s": 3.0, "isochoric_heat_capacity_MJ_per_m3_K": 2.55, "heat_carriers": {"median_free_path_nm": 47, "median_speed_km_per_s": 3.7, "median_lifetime_ps": 12, "percent_of_heat_capacity_that_carries_half_the_heat": 0.71}, "frequency_below_which_heat_is_carried_cm-1": {"50%": 74, "90%": 293}, "percent_of_heat_by_frequency_cm-1": {"0 to 50": 27, "50 to 100": 39, "100 to 150": 12, "150 to 200": 6, "200 to 250": 4, "250 to 300": 3, "300 to 350": 2, "350 to 400": 3, "over 400": 5}, "percent_of_heat_by_branch": {"1": 24, "2": 21, "3": 25, "4": 1, "5": 1, "6": 1, "7 to 42": 26}, "modes_that_carry_the_most_heat": [{"branch": 3, "at": "q = (1/9, 1/3, 1/9)", "equivalent_wavevectors": 8, "frequency_cm-1": 86, "speed_km_per_s": 6.2, "lifetime_ps": 16, "percent_of_heat": 4.5}, {"branch": 3, "at": "q = (0, 1/3, 1/9)", "equivalent_wavevectors": 4, "frequency_cm-1": 74, "speed_km_per_s": 6.2, "lifetime_ps": 16, "percent_of_heat": 2.8}, {"branch": 3, "at": "q = (1/9, 1/3, 0)", "equivalent_wavevectors": 4, "frequency_cm-1": 74, "speed_km_per_s": 6.2, "lifetime_ps": 16, "percent_of_heat": 2.7}, {"branch": 3, "at": "q = (1/9, 0, 1/9)", "equivalent_wavevectors": 4, "frequency_cm-1": 66, "speed_km_per_s": 6.4, "lifetime_ps": 16, "percent_of_heat": 2.5}, {"branch": 1, "at": "q = (0, 0, 1/9)", "equivalent_wavevectors": 2, "frequency_cm-1": 25, "speed_km_per_s": 3.7, "lifetime_ps": 87, "percent_of_heat": 2.5}, {"branch": 2, "at": "q = (0, 1/3, 0)", "equivalent_wavevectors": 2, "frequency_cm-1": 33, "speed_km_per_s": 3.5, "lifetime_ps": 68, "percent_of_heat": 2.5}, {"branch": 3, "at": "q = (0, 0, 1/9)", "equivalent_wavevectors": 2, "frequency_cm-1": 48, "speed_km_per_s": 6.7, "lifetime_ps": 26, "percent_of_heat": 2.5}, {"branch": 3, "at": "q = (1/9, 0, 0)", "equivalent_wavevectors": 2, "frequency_cm-1": 48, "speed_km_per_s": 6.7, "lifetime_ps": 24, "percent_of_heat": 2.3}], "heat_capacity_weighted_anharmonic_linewidth_percent_of_frequency": 2.2, "cubic_forces_at_classical_thermal_displacements_percent_of_harmonic": 13, "four_phonon_percent_of_heat_carrying_phonons_scattering": 7, "tunnelling_percent_of_conductivity": 6}, "structure": {"cell": {"a": 5.424, "b": 12.557, "c": 5.423}, "sites": [["Sr", "4i", 0, 0.3544, 0], ["Sr", "4j", 0, 0.1445, 0.5], ["Mn", "2a", 0, 0, 0], ["Ti", "2c", 0.5, 0, 0.5], ["O", "4i", 0, 0.1553, 0], ["O", "4j", 0, 0.342, 0.5], ["O", "8o", 0.2466, 0, 0.2461]], "relaxed_in": "r²SCAN+U (U = 1.7 eV on Mn and 1.4 eV on Ti)", "starting_structure": "a calculated one, made by putting other elements into a structure from the Materials Project or the Crystallography Open Database and relaxing it with the learned potential PET-OMat"}, "ground_state": {"method": "r²SCAN+U", "program": "dft", "energy_above_hull_meV_per_atom": 0, "magnetic_order": "antiferromagnetic"}, "notes_on_the_results": {"notes": ["The forces are those of the antiferromagnetic state that was calculated, at 0 K. Its spins then have less symmetry than the crystal, so the fit averages the force constants over their domains, and misses the harmonic forces by 1.2%. Heat that the spins carry is left out, and so is their scattering of phonons. That scattering would lower the lattice's part, above all where the spins are disordered. In our test at 300 K, MnF₂, MnO and MnTe, and NiO and Fe₂O₃ with a U, came out at 0.7 to 1.4 times their measured conductivities, but Cr₂O₃ at 3.4 times.", "The conductivity would be 8% higher without four-phonon scattering, and 1% lower in the relaxation-time approximation.", "Our own correction for the longest sound waves, which phono3py's mesh samples poorly, gives 15% of the conductivity.", "The grains' walls are taken to scatter every phonon. The conductivity in grains includes 0.45 W/(m K) of tunnelling, which was calculated again with the walls' scattering added to the modes' widths. The values by axis within one grain include tunnelling.", "Tunnelling isn't calculated again for the mean values without four-phonon scattering and with one isotope of each element, but is held at 0.45 W/(m K).", "By the fitted force constants, the lowest optical mode at Γ is 123 cm⁻¹, moving the atoms mostly along a, with 95% of its kinetic energy on Sr (50% on Sr1 and 44% on Sr2); and the lowest mode of the waves that double the cell, at the zone-boundary point q = (1, 0, 0) ≡ (0, 1, 0), is 74 cm⁻¹, with 61% of its kinetic energy on Sr (31% on Sr2 and 30% on Sr1), 19% on O (12% on O3) and 10% on Mn. A mode can be low because its atoms are heavy, so these shares needn't show which atom is held most loosely.", "A separate calculation of its harmonic spectrum, by frozen waves, found no imaginary mode at its own wavevectors."]}, "run_times": {"this_property": ["Drawing of randomly displaced supercells: 2 s on 4 vCPUs (AMD EPYC).", "r²SCAN+U single point, 54 runs (spin-polarised): from 18 s (84 atoms, 4 k-points) to 1.7 min (140 atoms, 6 k-points) on 16 vCPUs (AMD EPYC), summing to 40 min.", "PBEsol+U single point, 2 runs (28 atoms, spin-polarised): 35 s (36 k-points) and 75 s (120 k-points) on 4 vCPUs (Intel Xeon 6975P-C).", "PBEsol+U relaxation (28 atoms, 36 k-points, spin-polarised, 5 steps): 51 s on 4 vCPUs (Intel Xeon Platinum 8488C).", "PBEsol+U single point with band energies, 2 runs (28 atoms, 120 k-points, spin-polarised): 73 s (bands at 11 k-points) and 3.5 min (bands at 48 k-points) on 4 vCPUs.", "PBEsol+U DFPT permittivity and Born charges with their ground state (28 atoms, 45 k-points, 288-point k-mesh for the field's response in a reduced basis, spin-polarised): 4.5 min on one H100 GPU.", "phono3py and FourPhonon, phonon Boltzmann transport with three-phonon scattering and randomly sampled four-phonon processes, after a fit of force constants to given forces (14 atoms, 486 three-phonon q-points): 3.0 min on 16 vCPUs (AMD EPYC).", "Together these used 12 vCPU-hours and 4.5 min of an H100."]}}